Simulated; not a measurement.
{"formula": "LaAsTe", "space_group": "Pnma", "property": "effective masses", "method": {"name": "r²SCAN+rVV10 without spin–orbit coupling or phonons, as the bare bands' conductivity masses, averaged over each edge's carriers at 300 K", "program": "The DFT code and BoltzTraP2 26.3.1"}, "notes": ["A carrier's mass is the harmonic mean over directions.", "The distance to the next band is the least at one k-point, among the states within 0.1 eV of the edge.", "Spin–orbit coupling on its heavy atoms can change the masses markedly.", "Coordinates of k are in the reciprocal axes of the conventional cell."], "caution": "Some of these results are doubtful; see the notes after them.", "values": {"electron_mass_mₑ": 0.24, "electron_masses_by_direction_mₑ": {"along b": 0.2, "along a": 0.24, "along c": 0.3}, "electron_density_of_states_mass_mₑ": 0.37, "effective_density_of_conduction_states_at_300_K_per_cm3": 5.7e+18, "conduction_bottom_at": "zone-boundary point k = (0.5, 0, 0.5)", "distance_to_the_next_conduction_band_eV": 0.0, "hole_mass_mₑ": 0.41, "hole_masses_by_direction_mₑ": {"along a": 0.27, "along b": 0.34, "along c": 1.4}, "hole_density_of_states_mass_mₑ": 1.0, "effective_density_of_valence_states_at_300_K_per_cm3": 2.6e+19, "valence_top_at": "near k = (0.33, 0, 0)", "distance_to_the_next_valence_band_eV": 0.0}, "structure": {"cell": {"a": 7.902, "b": 4.179, "c": 10.343}, "sites": [["La", "4c", 0.2233, 0.25, 0.1559], ["As", "4c", 0.0879, 0.25, 0.4615], ["Te", "4c", 0.0919, 0.25, 0.8491]], "relaxed_in": "r²SCAN+rVV10", "starting_structure": "a measured one from the Crystallography Open Database"}, "ground_state": {"method": "r²SCAN+rVV10", "program": "dft", "energy_above_hull_meV_per_atom": 0, "magnetic_order": "none"}, "notes_on_the_results": {"notes": ["Two bands meet at the conduction bottom.", "The gap of these bands, 0.22 eV, is well under HSE06's with spin–orbit coupling, 0.39, so a light band's mass is probably too light.", "The remaining notes are on the crystal's structure and ground state.", "In r²SCAN+rVV10, a gap as narrow as this crystal's is often half the real one, or less."], "on_the_method": {"known_error": "These bands' gap is far from HSE06's, which our tests don't cover, and a light band's mass can then be off by a factor of two or more."}}, "run_times": {"this_property": ["r²SCAN+rVV10 single point with band energies, 6 runs (12 atoms, 72 k-points): from 9 s (bands at 40 k-points) to 31 s (bands at 320 k-points) on 16 vCPUs (AMD EPYC), summing to 2.1 min.", "r²SCAN+rVV10 single point with band energies (12 atoms, 72 k-points, bands at 1 k-point): 14 s on 4 vCPUs (AMD EPYC).", "BoltzTraP2, band interpolation and Boltzmann transport (12 atoms, 4 bands, 622 irreducible k-points): 15 s on 4 vCPUs (AMD EPYC).", "Together these used 36 vCPU-minutes."]}}